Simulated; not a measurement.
{"conductor": "Mo (bcc)", "grain_boundary": "asymmetric 52.2° boundary (3 -4 0)/(2 -11 10) (Σ75)", "guest": "O", "series": ["One O atom in each repeat of the asymmetric 52.2° boundary (3 -4 0)/(2 -11 10) (Σ75) of Mo (bcc)"], "method_of_the_energies": "Plane-wave PAW DFT in our DFT code, at 0 K, without vibrations or spin–orbit coupling. The periodic cell has 296 atoms, and two boundaries about 16 Å apart, which an inversion makes alike. r²SCAN relaxed its atoms (to 0.015 eV/Å, on a coarser mesh, and without the program's test for saddles) and its third vector. The energies are single points on a mesh of 14 k-points in the whole zone, in a single layer along the normal, with a Gaussian smearing of 0.15 eV extrapolated to none, and with the search for lower electronic states on. Those in PBEsol and RPBE are on r²SCAN's structures, scaled evenly to each method's own bulk volume. The plane waves fade out smoothly around 540 eV in r²SCAN, 510 eV in PBEsol and 510 eV in RPBE. The segregation energy is the cost of moving the guest to the boundary from the perfect crystal, so a negative one favours the boundary. In the perfect crystal the guest has the lowest of 3 forms that r²SCAN relaxed, in holes that a learned potential proposed or in an atom's place. That cell is fixed, and has 144 sites and 64 k-points. Any of the host's atoms that are gained or lost count at the bulk's energy. The clean boundary has the same cutoffs and k-points.", "method_of_the_resistance": "Landauer transmission at zero bias between two semi-infinite perfect crystals, from plane-wave PAW DFT in our DFT code, in r²SCAN, PBEsol and LAK (the meta-GGA of Lebeda, Aschebrock and Kümmel), all on one structure. The junction's potential comes from a slab of 437 atoms, with about 15 Å or more of each crystal, k-points that span 38 Å or more, a Gaussian smearing of 0.1 eV and no search for lower electronic states. Each crystal's potential comes from a bulk run of its own. The plane waves fade out smoothly around 540 eV in r²SCAN, 510 eV in PBEsol and 570 eV in LAK. The conductance per area, G, is averaged over the electrons' energies at 300 K, with the atoms at rest, and is summed over 32 inequivalent k-points in r²SCAN, on a fixed mesh of 10×6. With G₁ and G₂ the perfect crystals' ballistic conductances, the specific resistance is 1/G − (1/G₁ + 1/G₂)/2, a formula that takes the arriving electrons' directions to be randomised. 1 fΩ m² is 10⁻¹⁵ Ω m². The junction is one boundary of the periodic cell, cut midway to the next on each side, and not relaxed again. The program's second, refined self-consistent run was left out.", "structure_found_by": "The clean boundary is the lowest that r²SCAN relaxed after a search on learned potentials. The learned potential PET-MAD relaxed one O atom in each of 250 of the boundary's holes, which gave 142 unlike sites that lie within 4 Å of its plane and beside a disturbed atom. This series takes that potential's three lowest, and others spread evenly over its ranks. This one was number 73 from the lowest, and r²SCAN relaxed it, with no annealing. The guests repeat with the cell.", "tests": "For three lone O and C atoms at such boundaries in Ru and Cu, finer meshes at the boundary changed the segregation energy by at most 0.025 eV (2.5%). A finer sum over k-points, with 15 Å of each crystal in place of 11, changed the added resistance by at most 3% of itself. Thicker grains weren't tested with a guest. Without one, grains about 1.7 times as thick changed the resistance by 7% in MoSi2, by 4% in Cu and by under 2% in seven other conductors. On 15 ordered grain boundaries in 11 conductors, 25 Å of each crystal in the slab changed the resistance by at most 0.5%. As a second code, SIESTA with TBtrans repeated 21 of our smaller general boundaries and faults in PBEsol, on the same structures and by the same formula. Of those, 9 had guests, and all were drawn at random. Our DFT code's whole resistance differed from SIESTA's by a median 0.9%, and by at most 19%.", "lab_check": "We found no usable measurement of what a known amount of an impurity adds to a boundary's resistance. On elemental metals' clean boundaries this method missed its lab check, as in earlier studies, since real polycrystals resisted up to several times as much. These energies haven't been compared with measurements.", "geometry": {"chosen": "At random, from the boundaries with unlike planes on the two sides that fit a small periodic cell, are turned by over 15° and lie over 10° from a symmetric one, leaving out those near Σ3 to Σ11. It stands for a general boundary, but isn't a draw from a real film's.", "lower grain": {"plane": "(3 -4 0)", "along_x": "[0 0 -1]"}, "upper grain": {"plane": "(2 -11 10)", "along_x": "[-1 -2 -2]"}, "disorientation_deg": 52.2, "that_smallest_equivalent_rotation's_axis_from_the_boundary's_normal_deg": 90, "sigma": 75, "largest_strain_of_either_grain_in_the_plane_percent": 0.0, "r²SCAN_lattice_constants_A": [3.151, 3.151, 3.151]}, "guests_per_nm2": 0.67, "segregation_energy_eV": {"r²SCAN": -1.44, "PBEsol": -1.44, "RPBE": -1.38}, "resistance": {"r²SCAN": {"specific_resistance_fOhm_m2": 0.997, "conductance_per_fOhm_m2": 0.5418, "perfect_crystal's_ballistic_conductance_per_fOhm_m2": {"lower grain": 1.19, "upper grain": 1.17}, "percent_of_channels_reflected": {"lower grain": 54.3, "upper grain": 53.6}, "percent_that_must_reflect_for_want_of_a_channel_at_the_same_wavevector_of_this_cell": {"lower grain": 6.0, "upper grain": 4.0}, "change_in_the_resistance_on_every_other_k_point_percent": -0.3}, "PBEsol": {"specific_resistance_fOhm_m2": 0.953, "conductance_per_fOhm_m2": 0.5632, "perfect_crystal's_ballistic_conductance_per_fOhm_m2": {"lower grain": 1.22, "upper grain": 1.21}, "percent_of_channels_reflected": {"lower grain": 54.0, "upper grain": 53.3}, "percent_that_must_reflect_for_want_of_a_channel_at_the_same_wavevector_of_this_cell": {"lower grain": 5.0, "upper grain": 4.0}, "change_in_the_resistance_on_every_other_k_point_percent": 0.1}, "LAK": {"specific_resistance_fOhm_m2": 1.05, "conductance_per_fOhm_m2": 0.517, "perfect_crystal's_ballistic_conductance_per_fOhm_m2": {"lower grain": 1.15, "upper grain": 1.13}, "percent_of_channels_reflected": {"lower grain": 54.9, "upper grain": 54.1}, "percent_that_must_reflect_for_want_of_a_channel_at_the_same_wavevector_of_this_cell": {"lower grain": 6.0, "upper grain": 4.0}, "change_in_the_resistance_on_every_other_k_point_percent": -0.2}}, "its_range_across_methods_as_percent_of_their_mean": 10.1, "resistivity_that_one_such_boundary_across_a_line_every_10_nm_would_add_uOhm_cm": {"r²SCAN": 9.97, "PBEsol": 9.53, "LAK": 10.5}, "the_clean_boundary": {"r²SCAN_energy_J_m2": 2.03, "specific_resistance_fOhm_m2": {"r²SCAN": 0.945, "PBEsol": 0.906, "LAK": 0.999}}, "added_resistance": {"fOhm_m2": {"r²SCAN": 0.052, "PBEsol": 0.047, "LAK": 0.055}, "as_percent_of_the_clean": {"r²SCAN": 5.5, "PBEsol": 5.2, "LAK": 5.5}, "agreement": "Every method has the resistance rise.", "fOhm_m2_on_every_other_k_point": {"r²SCAN": 0.052, "PBEsol": 0.049, "LAK": 0.056}}, "the_boundary": {"about": "In r²SCAN, against the perfect crystal with as many atoms. An atom is disturbed if its dozen or so nearest neighbours lie, as a root mean square, over 0.27 Å from their places on either side. Those counts, the distances and the holes are of the host's atoms alone. A guest's neighbours reach to 1.25 times its shortest bond to another element, allowing for the atoms' sizes.", "guests": [{"height_over_the_boundary's_plane_A": -0.4, "neighbours_A": [["Mo", 1.99], ["Mo", 2.01], ["Mo", 2.02], ["Mo", 2.11], ["Mo", 2.16]], "Voronoi_volume_A3": 10.8, "Bader_charge_e": -1.25}], "the_guest_in_the_bulk": {"sort": "an added atom", "neighbours_A": [["Mo", 1.94], ["Mo", 1.94], ["Mo", 2.12], ["Mo", 2.2], ["Mo", 2.28], ["Mo", 2.42]], "Voronoi_volume_A3": 9.8, "Bader_charge_e": -1.28}, "farthest_that_a_host_atom_moved_A": 0.46, "with_the_guests": {"repeat's_area_A2": 148.9, "excess_volume_A3_per_A2": 0.27, "disturbed_atoms_per_nm2": 31.6, "thickness_of_their_layer_A": 5.3, "change_in_pairs_within_3.8_A_per_nm2": {"Mo–Mo": -9.4}, "shortest_distances_A": {"Mo–Mo": {"here": 2.38, "in_the_bulk": 2.73}}, "roomiest_hole's_distance_to_its_atoms_A": {"here": 2.24, "in_the_bulk": 1.76}}, "clean": {"repeat's_area_A2": 148.9, "excess_volume_A3_per_A2": 0.23, "disturbed_atoms_per_nm2": 31.6, "thickness_of_their_layer_A": 5.2, "change_in_pairs_within_3.8_A_per_nm2": {"Mo–Mo": -7.4}, "shortest_distances_A": {"Mo–Mo": {"here": 2.39, "in_the_bulk": 2.73}}, "roomiest_hole's_distance_to_its_atoms_A": {"here": 2.23, "in_the_bulk": 1.76}}}, "structure": {"repeat_in_the_plane_A": [[9.4523, 0.0, 0.0], [-3.1508, 15.7539, 0.0]], "lower_crystal": {"fills_the_heights_below_A": -0.158, "vectors_A": [[-3.1508, 0.0, 0.0], [0.0, -15.7539, 0.0], [1.5754, -2.2055, 0.3151]], "atoms_A": [["Mo", 4.726, 7.877, 0.0]]}, "atoms_between_A": [["Mo", 4.727, 7.879, -0.006], ["Mo", -1.575, 7.877, 0.0], ["Mo", 1.575, 7.875, 0.006], ["Mo", 6.326, 5.674, 0.297], ["Mo", 3.175, 5.679, 0.298], ["Mo", 0.026, 5.671, 0.308], ["Mo", 1.609, 3.468, 0.606], ["Mo", 4.759, 3.472, 0.606], ["Mo", 7.912, 3.466, 0.614], ["Mo", 3.167, 1.252, 0.921], ["Mo", 6.317, 1.259, 0.928], ["Mo", 0.014, 1.253, 0.931], ["Mo", -1.592, 14.805, 1.271], ["Mo", 4.703, 14.806, 1.277], ["Mo", 1.559, 14.804, 1.283], ["Mo", 6.26, 12.615, 1.592], ["Mo", -0.037, 12.618, 1.598], ["Mo", 3.109, 12.607, 1.607], ["Mo", -1.616, 10.4, 1.892], ["Mo", 4.685, 10.403, 1.908], ["Mo", 1.542, 10.4, 1.919], ["Mo", 6.287, 8.176, 2.207], ["Mo", 0.002, 8.179, 2.208], ["Mo", 3.148, 8.181, 2.222], ["Mo", 4.758, 5.996, 2.525], ["Mo", 7.913, 5.978, 2.527], ["Mo", 1.608, 5.978, 2.532], ["Mo", 3.206, 3.809, 2.786], ["Mo", 6.358, 3.813, 2.793], ["Mo", 0.051, 3.789, 2.812], ["Mo", 4.768, 1.565, 3.083], ["Mo", 1.6, 1.566, 3.087], ["Mo", 7.917, 1.555, 3.108], ["Mo", 6.27, 15.108, 3.494], ["Mo", 3.097, 15.103, 3.509], ["Mo", -0.029, 15.108, 3.514], ["Mo", -1.646, 12.934, 3.796], ["Mo", 4.653, 12.945, 3.817], ["Mo", 1.502, 12.968, 3.844], ["Mo", -0.077, 10.748, 4.066], ["Mo", 6.218, 10.748, 4.08], ["Mo", 3.071, 10.722, 4.105], ["Mo", -1.612, 8.476, 4.34], ["Mo", 1.601, 8.456, 4.415], ["Mo", 4.695, 8.491, 4.426], ["Mo", 3.233, 6.285, 4.781], ["Mo", 6.385, 6.253, 4.788], ["Mo", 0.074, 6.248, 4.799], ["Mo", 1.723, 4.115, 5.005], ["Mo", 4.853, 4.14, 5.01], ["Mo", 7.978, 4.097, 5.028], ["Mo", 3.295, 1.891, 5.131], ["Mo", 6.379, 1.901, 5.162], ["Mo", 0.12, 1.887, 5.217], ["Mo", -1.653, 15.39, 5.688], ["Mo", 4.581, 15.356, 5.769], ["Mo", 1.413, 15.425, 6.02], ["Mo", -0.196, 13.263, 6.12], ["Mo", 2.927, 13.229, 6.134], ["Mo", 6.15, 13.302, 6.134], ["Mo", -1.769, 11.069, 6.218], ["Mo", 1.393, 11.017, 6.227], ["Mo", 4.563, 11.104, 6.251], ["Mo", -0.118, 8.785, 6.33], ["Mo", 6.246, 8.75, 6.434], ["Mo", 3.155, 8.748, 6.644], ["Mo", 4.942, 6.555, 7.14], ["Mo", 0.274, 4.212, 7.218], ["Mo", 8.119, 6.563, 7.22], ["Mo", 3.444, 4.325, 7.228], ["Mo", 1.802, 6.402, 7.231], ["Mo", 2.257, 1.869, 7.299], ["O", 0.274, 2.192, 7.299], ["Mo", 7.838, 1.561, 7.308], ["Mo", 6.637, 4.405, 7.322], ["Mo", 5.108, 2.217, 7.355], ["Mo", 1.015, 8.733, 8.424], ["Mo", -1.69, 9.363, 8.456], ["Mo", 5.143, 10.047, 8.481], ["Mo", 2.58, 10.942, 8.505], ["Mo", -0.123, 11.582, 8.513], ["Mo", 6.7, 12.279, 8.535], ["Mo", 4.117, 13.084, 8.561], ["Mo", -1.223, 14.591, 8.586], ["Mo", 1.411, 13.787, 8.609], ["Mo", 5.562, 15.225, 8.844], ["Mo", 6.068, 0.178, 8.994], ["Mo", 3.453, 0.875, 9.266], ["Mo", 0.624, 1.785, 9.388], ["Mo", 7.434, 2.636, 9.524], ["Mo", 2.231, 4.029, 9.574], ["Mo", 4.857, 3.317, 9.59], ["Mo", -0.387, 4.816, 9.661], ["Mo", 6.438, 5.548, 9.723], ["Mo", 3.872, 6.22, 9.734], ["Mo", 1.311, 6.874, 10.12], ["Mo", -1.276, 7.623, 10.221], ["Mo", 5.555, 8.335, 10.288], ["Mo", 2.987, 9.111, 10.444], ["Mo", 0.353, 9.914, 10.62], ["Mo", 7.183, 10.615, 10.671], ["Mo", 4.565, 11.349, 10.718], ["Mo", 1.927, 12.105, 10.795], ["Mo", -0.726, 12.838, 10.834], ["Mo", 6.117, 13.561, 10.911], ["Mo", 3.467, 14.277, 11.032], ["Mo", 0.816, 14.973, 11.152], ["Mo", 1.308, -0.011, 11.247], ["Mo", 8.106, 0.706, 11.373], ["Mo", 5.487, 1.438, 11.51], ["Mo", 2.838, 2.176, 11.607], ["Mo", 0.213, 2.931, 11.705], ["Mo", 7.037, 3.684, 11.826], ["Mo", 4.406, 4.42, 11.895], ["Mo", 1.803, 5.128, 12.015], ["Mo", -0.822, 5.861, 12.146], ["Mo", 6.018, 6.598, 12.23], ["Mo", 3.422, 7.337, 12.354], ["Mo", 0.807, 8.076, 12.505], ["Mo", 7.64, 8.817, 12.608], ["Mo", 5.039, 9.553, 12.708], ["Mo", 2.438, 10.302, 12.812], ["Mo", -0.201, 11.049, 12.917], ["Mo", 6.62, 11.787, 12.994], ["Mo", 3.999, 12.516, 13.082], ["Mo", 1.354, 13.242, 13.179], ["Mo", -1.285, 13.975, 13.276], ["Mo", 5.539, 14.706, 13.375], ["Mo", 2.894, 15.43, 13.485], ["Mo", 3.405, 0.407, 13.591], ["Mo", 0.766, 1.141, 13.691], ["Mo", 7.591, 1.878, 13.803], ["Mo", 4.958, 2.611, 13.907], ["Mo", 2.334, 3.348, 14.006], ["Mo", -0.292, 4.087, 14.122], ["Mo", 6.533, 4.82, 14.23], ["Mo", 3.924, 5.556, 14.327], ["Mo", 1.312, 6.292, 14.449], ["Mo", -1.313, 7.029, 14.564], ["Mo", 5.527, 7.769, 14.671], ["Mo", 2.921, 8.509, 14.784], ["Mo", 0.298, 9.253, 14.897], ["Mo", 7.123, 9.99, 15.003], ["Mo", 4.51, 10.728, 15.105], ["Mo", 1.887, 11.463, 15.209], ["Mo", -0.746, 12.198, 15.308], ["Mo", 6.076, 12.932, 15.408], ["Mo", 3.445, 13.661, 15.508], ["Mo", 0.809, 14.391, 15.606], ["Mo", -1.828, 15.121, 15.711]], "upper_crystal": {"fills_the_heights_above_A": 15.764, "vectors_A": [[-9.4523, 0.0, 0.0], [3.1508, -15.7539, 0.0], [-2.6256, 0.7352, 0.105]], "atoms_A": [["Mo", 1.323, -0.633, 15.711]]}}, "run_times": ["relaxations of the guest in the boundary's holes, on the learned potential PET-MAD (296 atoms): 1,130 s on 32 vCPUs (AMD EPYC).", "r²SCAN relaxation of the boundary with its guest, in our DFT code (296 atoms): 32 s on one H100.", "r²SCAN single points of the grains' perfect crystals, in our DFT code, 2 runs (1 atoms): 7 to 11 s each on one H200.", "r²SCAN relaxation of the clean boundary, in our DFT code (294 atoms): 13 s on one H200.", "relaxations of the guest in the perfect crystal's holes, on the learned potential PET-MAD (145 atoms): 72 s on 32 vCPUs (AMD EPYC).", "r²SCAN relaxation of the guest in the perfect crystal, in our DFT code, 3 runs (144 to 145 atoms): 22 to 33 s each on one H200.", "r²SCAN single point of the perfect supercell, in our DFT code, 2 runs (144 atoms): 8 to 79 s each on one H200.", "r²SCAN single point of the guest in the perfect crystal, in our DFT code (145 atoms): 90 s on one H200.", "PBEsol relaxation of the bulk, in our DFT code (1 atoms): 7 s on 16 vCPUs (AMD EPYC).", "PBEsol single point of the guest in the perfect crystal, in our DFT code (145 atoms): 57 s on one H200.", "PBEsol single point of the perfect supercell, in our DFT code (144 atoms): 38 s on one H200.", "RPBE relaxation of the bulk, in our DFT code (1 atoms): 9 s on 16 vCPUs (AMD EPYC).", "RPBE single point of the guest in the perfect crystal, in our DFT code (145 atoms): 58 s on one H200.", "RPBE single point of the perfect supercell, in our DFT code (144 atoms): 38 s on one H200.", "r²SCAN single point of the bicrystal with its guests, in our DFT code (296 atoms): 167 s on one H200.", "PBEsol single point of the bicrystal with its guests, in our DFT code (296 atoms): 91 s on one H200.", "PBEsol single points of the grains' perfect crystals, in our DFT code (1 atoms): 12 s on one H200.", "RPBE single point of the bicrystal with its guests, in our DFT code (296 atoms): 94 s on one H200.", "RPBE single points of the grains' perfect crystals, in our DFT code (1 atoms): 12 s on one H200.", "r²SCAN single point of the bicrystal, in our DFT code (294 atoms): 154 s on one H200.", "PBEsol single point of the bicrystal, in our DFT code (294 atoms): 83 s on one H200.", "RPBE single point of the bicrystal, in our DFT code (294 atoms): 97 s on one H100.", "r²SCAN transmission in our DFT code, 2 runs (436 to 437 atoms): 514 to 521 s each on one H200.", "PBEsol transmission in our DFT code, 2 runs (436 to 437 atoms): 451 to 457 s each on one H200.", "LAK transmission in our DFT code, 2 runs (436 to 437 atoms): 574 to 591 s each on one H200.", "r²SCAN relaxation of the boundary with its guests taken out again, in our DFT code (294 atoms): 30 s on one H200."]}